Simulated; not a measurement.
{"material": "amorphous In₅₀Hf₂₈Ga₂₂ oxide", "family": "amorphous oxide semiconductors", "design": {"base": "In", "second": "Hf", "second_percent": 28, "third": "Ga", "third_percent": 22, "fourth": null, "fourth_percent": 0}, "nominal_atomic_percent": {"Ga": 8.33, "Hf": 10.61, "In": 18.94, "O": 62.12}, "method": "One cell of this glass, which learned potentials quenched from the melt and DFT then relaxed. One cell's values scatter about the glass's. Springs kept the hot anions from pairing. So fast a quench leaves more disorder than a real glass has, and the composition may really crystallise or unmix. VASP then calculated the cells in r²SCAN+rVV10 at one k-point, without spin. A cell counts as relaxed if no force is over 0.15 eV/Å. A learned potential proposes how the ions follow a strain or a field, and directions in which it slides are pinned. That can leave one cell's modulus a fifth too high. The moduli are Voigt's averages, an upper bound. Neighbours are counted within 1.32 times the cation's usual distance to its three nearest anions, and their means are over the cations. The mean bond length averages each kind of bond's median. The formation energy is from the elements' crystals and molecules, whose runs had their own cutoff and k-meshes, with no correction. The electrons' responses are plain r²SCAN's. The spectrum is of independent electrons on a finer mesh, with the empty bands raised by HSE06's shift. Tauc's line is fitted where α is 30,000 to 200,000 per cm, and no gap is given where it ends well below the cells' lowest transitions. The index is at 633 nm, from ε∞ in a finite field, with that spectrum's dispersion.", "check_against_measurements": {"summary": "Against measurements on dense films and bulk glasses of oxides and oxynitrides, this method's mean error, and its root-mean-square error in a change, were: density 1% low and 5% (45 cases); Young's modulus 18% low and 21% (29 cases); index 1% high and 3% (34 cases); dielectric constant κ 3% low and 37% (76 cases); Tauc gap 13% low and 23% (31 cases, and 1 with no value). Over amorphous materials of all sorts, they were 1% high and 2% for 50 bond lengths, and 1% high and 13% for 53 coordination numbers. No formation energy or thermal conductivity was compared.", "properties": {"density": {"bar": "met", "least_change_taken_as_resolved": "12%"}, "Young's modulus": {"bar": "missed, with an error in a change of 21% (23% among films), against a bar of 11% and 64% for predicting no change", "least_change_taken_as_resolved": "26%"}, "refractive index": {"bar": "missed, with an error in a change of 4.1% among films, against a bar of 3.5% and 19% for predicting no change", "least_change_taken_as_resolved": "7%"}, "dielectric constant κ": {"bar": "missed, with an error in a change of 37% (45% among films), against a bar of 15% and 90% for predicting no change", "least_change_taken_as_resolved": "57%"}, "mean bond length": {"bar": "missed, with an error in a change of 2.7% among films, against a bar of 2% and 22% for predicting no change", "least_change_taken_as_resolved": "4%"}, "mean coordination number": {"bar": "missed, with an error in a change of 13% (15% among films), against a bar of 10% and 69% for predicting no change", "least_change_taken_as_resolved": "17%"}}}, "atoms_in_the_cell": {"Ga": 9, "Hf": 10, "In": 19, "O": 62}, "density_g_per_cm3": 7.434, "youngs_modulus_gpa": 111.882, "mean_coordination": 5.763, "mean_bond_length_angstrom": 2.089, "formation_energy_ev_per_atom": -2.405, "bulk_modulus_gpa": 97.087, "shear_modulus_gpa": 42.77, "failures": [], "structure_from_the_learned_potential": {"cubic_cell_side_angstrom": 10.788, "positions_angstrom": {"Ga": [[8.703, 2.394, 9.877], [0.461, 4.174, 4.929], [2.877, 8.189, 6.972], [3.969, 4.313, 1.504], [6.873, 5.249, 5.534], [7.709, 0.908, 1.752], [0.893, 2.686, 8.696], [6.591, 4.001, 0.26], [9.942, 0.992, 3.582]], "Hf": [[1.29, 6.624, 9.816], [6.122, 2.445, 4.264], [6.475, 3.199, 7.595], [10.455, 7.983, 6.944], [5.092, 6.617, 9.571], [2.862, 9.392, 9.916], [9.861, 4.888, 7.59], [0.33, 7.219, 4.087], [0.177, 9.394, 1.544], [2.839, 2.275, 3.861]], "In": [[6.466, 6.151, 2.634], [6.122, 0.272, 9.443], [0.416, 1.346, 6.118], [0.939, 4.969, 1.682], [3.666, 5.447, 4.437], [8.728, 7.128, 0.696], [7.952, 0.172, 6.612], [3.666, 0.745, 6.836], [3.252, 7.423, 1.717], [7.711, 8.141, 8.517], [0.801, 1.729, 0.881], [8.89, 3.891, 2.543], [3.001, 4.734, 7.286], [8.203, 8.874, 3.697], [10.393, 10.277, 9.37], [3.803, 2.666, 9.631], [4.865, 10.647, 1.63], [2.868, 9.852, 4.055], [5.779, 8.365, 6.059]], "O": [[4.55, 4.59, 8.721], [1.275, 8.851, 3.24], [4.373, 8.186, 10.735], [7.749, 1.436, 8.515], [6.012, 7.089, 7.719], [9.764, 1.06, 10.62], [3.161, 7.355, 8.728], [5.446, 4.161, 6.05], [4.226, 8.956, 2.722], [4.523, 3.518, 3.426], [2.554, 2.639, 7.709], [2.382, 3.462, 2.159], [0.395, 0.976, 8.119], [7.745, 2.548, 0.757], [7.063, 2.0, 6.028], [3.232, 0.735, 2.692], [1.179, 5.17, 8.388], [9.211, 9.495, 7.722], [0.574, 2.412, 4.137], [7.312, 7.904, 2.144], [8.963, 10.408, 2.486], [10.569, 6.087, 0.178], [1.855, 2.756, 10.262], [2.338, 4.047, 5.239], [2.625, 5.639, 0.425], [7.836, 5.191, 1.309], [4.457, 1.67, 5.133], [10.003, 3.469, 9.049], [7.988, 4.609, 6.831], [9.521, 8.098, 5.142], [6.405, 6.816, 4.759], [4.44, 5.919, 2.619], [9.352, 6.767, 8.162], [9.655, 8.914, 0.023], [3.51, 6.484, 6.206], [10.408, 5.141, 3.552], [0.512, 0.446, 2.438], [8.44, 2.049, 3.329], [7.267, 3.843, 9.345], [2.172, 0.652, 5.311], [6.723, 10.627, 0.546], [10.011, 7.723, 2.463], [5.375, 5.432, 0.426], [7.148, 4.373, 3.863], [7.041, 9.723, 5.161], [1.313, 10.514, 10.757], [1.97, 6.274, 3.22], [7.051, 7.184, 10.144], [9.668, 0.296, 5.293], [4.927, 2.963, 0.568], [10.453, 3.399, 1.325], [6.156, 1.019, 2.862], [1.351, 8.285, 5.877], [4.115, 0.18, 10.382], [10.635, 3.354, 6.48], [1.684, 8.162, 0.521], [5.075, 1.721, 8.201], [6.478, 9.784, 7.849], [3.969, 9.272, 5.785], [0.012, 5.976, 6.012], [2.994, 9.935, 8.008], [0.8, 8.359, 8.708]]}}, "structure_relaxed_by_dft": {"cubic_cell_side_angstrom": 10.765, "positions_angstrom": {"Ga": [[8.688, 2.4, 9.875], [0.461, 4.179, 4.948], [2.86, 8.164, 6.946], [3.944, 4.314, 1.483], [6.838, 5.262, 5.523], [7.706, 0.89, 1.751], [0.913, 2.782, 8.658], [6.574, 3.995, 0.266], [9.934, 0.993, 3.59]], "Hf": [[1.31, 6.586, 9.78], [6.111, 2.442, 4.25], [6.42, 3.233, 7.607], [10.436, 7.977, 6.916], [5.091, 6.59, 9.546], [2.853, 9.378, 9.891], [9.805, 4.875, 7.59], [0.32, 7.194, 4.068], [0.153, 9.38, 1.532], [2.814, 2.27, 3.85]], "In": [[6.441, 6.157, 2.611], [6.134, 0.266, 9.419], [0.425, 1.338, 6.138], [0.92, 4.96, 1.677], [3.672, 5.419, 4.431], [8.717, 7.097, 0.682], [7.937, 0.205, 6.599], [3.682, 0.72, 6.808], [3.232, 7.418, 1.723], [7.71, 8.127, 8.51], [0.803, 1.733, 0.88], [8.859, 3.883, 2.559], [3.062, 4.697, 7.269], [8.156, 8.855, 3.697], [10.365, 10.28, 9.342], [3.792, 2.551, 9.636], [4.853, 10.627, 1.63], [2.839, 9.834, 4.041], [5.767, 8.363, 6.058]], "O": [[4.62, 4.536, 8.693], [1.278, 8.811, 3.19], [4.363, 8.184, 10.705], [7.74, 1.443, 8.499], [6.018, 7.052, 7.69], [9.725, 1.046, 10.639], [3.17, 7.296, 8.711], [5.386, 4.185, 6.029], [4.216, 8.94, 2.726], [4.51, 3.507, 3.404], [2.588, 2.612, 7.694], [2.359, 3.456, 2.161], [0.402, 1.022, 8.142], [7.715, 2.538, 0.772], [7.027, 2.032, 6.026], [3.217, 0.739, 2.665], [1.211, 5.077, 8.379], [9.202, 9.49, 7.691], [0.568, 2.411, 4.143], [7.299, 7.901, 2.118], [8.962, 10.367, 2.481], [10.55, 6.053, 0.152], [1.853, 2.782, 10.253], [2.339, 4.028, 5.233], [2.635, 5.62, 0.415], [7.822, 5.182, 1.309], [4.439, 1.67, 5.112], [9.969, 3.495, 9.06], [7.957, 4.601, 6.818], [9.486, 8.068, 5.121], [6.409, 6.841, 4.734], [4.422, 5.923, 2.619], [9.339, 6.759, 8.154], [9.616, 8.892, 10.751], [3.498, 6.475, 6.19], [10.363, 5.139, 3.567], [0.526, 0.44, 2.44], [8.416, 2.04, 3.345], [7.27, 3.851, 9.332], [2.163, 0.652, 5.296], [6.704, 10.587, 0.545], [9.992, 7.689, 2.431], [5.361, 5.431, 0.434], [7.115, 4.367, 3.856], [7.018, 9.733, 5.158], [1.311, 10.492, 10.736], [1.955, 6.242, 3.212], [7.028, 7.157, 10.124], [9.657, 0.288, 5.302], [4.916, 2.952, 0.567], [10.414, 3.387, 1.333], [6.145, 1.0, 2.86], [1.341, 8.282, 5.822], [4.093, 0.217, 10.342], [10.62, 3.345, 6.506], [1.677, 8.132, 0.49], [5.085, 1.697, 8.172], [6.461, 9.75, 7.832], [3.96, 9.261, 5.761], [0.025, 5.967, 6.023], [2.975, 9.898, 7.978], [0.829, 8.318, 8.659]]}}, "run_times": ["melt and quench on the learned potential PET-MAD-S 1.6 (with VASP's single points, to correct its pressure), 6 runs (98 to 103 atoms): 2,809 to 4,683 s each on 16 vCPUs (AMD EPYC, Intel Xeon).", "r²SCAN+rVV10 relaxation in VASP, 6 runs (98 to 103 atoms): 767 to 9,042 s each on 16 vCPUs (AMD EPYC, Intel Xeon).", "r²SCAN response to a field in VASP, 4 runs (98 to 103 atoms): 1,336 to 3,110 s each on 16 vCPUs (AMD EPYC, Intel Xeon).", "r²SCAN+rVV10 force constants in VASP, 4 runs (98 to 103 atoms): 1,822 to 1,967 s each on 16 vCPUs (AMD EPYC, Intel Xeon).", "r²SCAN+rVV10 elastic constants in VASP, 6 runs (98 to 103 atoms): 2,915 to 9,835 s each on 16 vCPUs (AMD EPYC).", "HSE06 levels in VASP, 4 runs (98 to 103 atoms): 222 to 348 s each on 16 vCPUs (AMD EPYC).", "r²SCAN optical spectrum in VASP, 4 runs (98 to 103 atoms): 1,993 to 2,462 s each on 16 vCPUs (AMD EPYC)."]}